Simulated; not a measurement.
{"formula": "La5IrIn2", "space_group": "Pbam", "property": "orbital make-up of the electronic states", "method": {"name": "r²SCAN, with Löwdin's projections of the states", "program": "our DFT code", "known_error": "In our tests on 61 crystals, our DFT code and VASP agreed within 0.05 eV on a centre and 1 point on a share nine times in ten, but another choice of orbitals often changes a share by 10 to 60% of itself, and typically moves a centre by 0.1 eV, or by 0.3 for an early metal's d and 0.7 for a metal's p."}, "notes": ["Our DFT code projects the states on free atoms' orbitals, made orthogonal by Löwdin's method, and our own script averages over energy, so counts and shares are approximate.", "A shell's centre is the mean energy of the middle 80% of its filled states, over all its element's atoms, and its marks are the means around their 10% and 90% points. Its count includes its share of the bonds, so a formally empty shell has one too.", "Energies are from the Fermi level, and states are counted down to −12 eV, or −17 for La 5d, In 5s and In 5p. A shell may have gaps between its marks, so its centre is a mean and needn't be a level. Weight in a distant band can pull a mark far out, and the centre too.", "Densities of states are of both spins, and are converged to about 5%, except beside narrow peaks and in dips. Those at the Fermi level are averaged over about 0.1 eV, so beside a steep edge they take in its tail.", "The rest of the states lies in shells that aren't named, such as most elements' outer s, or in no orbital, as between the atoms. Most metals' empty p shells aren't projected on, so their neighbours' counts and shares take in part of that weight.", "The d shell of La is wide enough to take in part of the neighbours' states, so its weight in the filled states and at the Fermi level can be too high.", "The f shell of La is empty in the free atom, so its count is mixed in from other states, and its weight in the filled states and at the Fermi level depends much on the projection.", "These states are calculated without spin–orbit coupling, which would split In 5p and Ir 5d."], "structure": {"cell": {"a": 8.291, "b": 12.696, "c": 4.922}, "sites": [["La", "2a", 0, 0, 0], ["La", "4g", 0.1343, 0.3016, 0], ["La", "4h", 0.1843, 0.5703, 0.5], ["Ir", "2c", 0, 0.5, 0], ["In", "4h", 0.0766, 0.8319, 0.5]], "relaxed_in": "r²SCAN", "starting_structure": "a calculated one from the Alexandria database"}, "values": {"filled_shells": {"La 5d": {"electrons_per_atom": 2.1, "centre_eV": -1.55, "lower_mark_eV": -4.1, "upper_mark_eV": -0.2}, "La 4f": {"electrons_per_atom": 0.1, "centre_eV": -1.47, "lower_mark_eV": -3.4, "upper_mark_eV": -0.2}, "Ir 5d": {"electrons_per_atom": 7.9, "centre_eV": -2.86, "lower_mark_eV": -3.2, "upper_mark_eV": -2.3}, "In 5s": {"electrons_per_atom": 1.2, "centre_eV": -5.16, "lower_mark_eV": -5.6, "upper_mark_eV": -4.1}, "In 5p": {"electrons_per_atom": 2.2, "centre_eV": -1.02, "lower_mark_eV": -2.0, "upper_mark_eV": -0.3}}, "states_at_the_fermi_level_per_eV_per_atom": 0.94, "mean_states_per_eV_per_atom_in_ranges_from_the_fermi_level": {"−1.5 to 0 eV": 0.89, "−0.3 to 0 eV": 1.01, "0 to 0.3 eV": 0.95, "0 to 1.5 eV": 1.15}, "shares_at_the_fermi_level_percent": {"La 5d": 64, "In 5p": 18, "La 4f": 6, "Ir 5d": 2, "the rest": 9}, "states_at_the_fermi_level_per_eV_per_atom_of_its_element": {"La 5d": 0.96, "La 4f": 0.097, "Ir 5d": 0.17, "In 5s": 0.014, "In 5p": 0.66}}, "ground_state": {"method": "r²SCAN", "program": "our DFT code", "energy_above_hull_meV_per_atom": 2, "magnetic_order": "none"}, "notes_on_the_results": {"notes": ["Within 1.5 eV of the Fermi level the density of states, per eV and atom and averaged over about 0.1 eV, is highest (1.48) at +1.10 eV. Within 1.5 eV of the Fermi level it is lowest (0.49) at −1.35 eV."]}, "run_times": {"this_property": ["Our DFT code, r²SCAN single point with density of states (16 atoms, 105 k-points, 672-point k-mesh for the density of states): 85 s on 16 vCPUs (AMD EPYC)."]}}